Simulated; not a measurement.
{"formula": "Ti3TaSn2", "space_group": "Cmmm", "property": "magnetic moments under pressure", "method": {"name": "r²SCAN, from cells of slightly less and more volume with the shape and atoms relaxed, at 0 K", "program": "dft", "known_error": "In our tests of r²SCAN on three strongly magnetic metals, the net moment's fall with pressure was within 12% of the measured one in two of them, but three times too small in YFe₂, and in 29 crystals whose d ln m/d ln V was 1 or more, another meta-GGA found no magnetic order in half, and typically differed by a factor of two in the rest."}, "notes": ["The values leave out spin–orbit coupling."], "caution": "The crystal's structure or ground state is in some doubt; see the notes after the results.", "structure": {"cell": {"a": 4.396, "b": 13.384, "c": 3.731}, "sites": [["Ti", "2a", 0, 0, 0], ["Ti", "4i", 0, 0.3306, 0], ["Ta", "2c", 0.5, 0, 0.5], ["Sn", "4j", 0, 0.1564, 0.5]], "relaxed_in": "r²SCAN", "starting_structure": "a calculated one from the Alexandria database"}, "values": {"log_moment_slope_with_log_volume": 3.8, "hydrostatic_bulk_modulus_GPa": 129}, "ground_state": {"method": "r²SCAN", "program": "dft", "energy_above_hull_meV_per_atom": 22, "magnetic_order": "ferromagnetic", "kind_of_order_is_decided_in_this_method": false}, "notes_on_the_results": {"notes": ["With 2% less and more volume (steps of 0.02 in ln V), and the shape and atoms relaxed, in the same magnetic order, the pressure changes by +2.69 and −2.47 GPa, which is a bulk modulus of 129 GPa. Each 1% of volume changes a by 0.26%, b by 0.31% and c by 0.43%.", "The integral of the spin density's size, which is 0.18 μB per atom, changes by −7.41% when squeezed and by +7.79% when stretched, so d ln m/d ln V is 3.80. The net moment changes by −0.044 and +0.043 μB per formula unit.", "The remaining notes are on the crystal's structure and ground state.", "Another structure of this formula, one built by analogy with a form of Ti₃NbAl₂, in space group P-3m1, lies 13 meV per atom below the crystal.", "The magnetic order is undecided, since the lowest states are too close to rank with confidence. DFT often gives a metal weak moments that the real one lacks, so this one's may not be real."]}, "run_times": {"this_property": ["r²SCAN relaxation in a fixed cell, 8 runs (6 atoms, 792 k-points, spin-polarised): from 10 s (2 steps) to 33 s (3 steps) on 16 vCPUs, summing to 3.0 min."]}}